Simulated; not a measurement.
{"formula": "LaTaO4", "space_group": "P2_1/c", "property": "point defect", "of": {"defect": "W on Ta's site"}, "method": {"name": "HSE06 supercell at one k-point, with the atoms held where r²SCAN left them after a search in PBEsol, and corrected for its size", "program": "VASP 6.6.1, with our DFT code for the band gap and the permittivities, and pydefect 0.10.1 for the correction", "known_error": "Twenty donors' levels were 0.13 eV from measured ones on average, but the eight deeper than 0.1 eV were 0.3 off and the worst 1.2."}, "notes": ["Charges from +1 to −3 were calculated, in a supercell of 48 atoms whose images lie 9.5 Å apart. There, at one mean-value k-point, away from Γ, VASP relaxed 20 defect structures with PBEsol, and then, with r²SCAN, the best at each charge that the defect held. A relaxation stops, often at its first step in the second functional, once it is predicted to gain under 4 meV more in the first or 8 meV in the second, and that gain is counted. One that runs out of steps may have up to 50 meV left. The size correction (after Kumagai and Oba) uses a static permittivity of 28 to 120 by axis.", "Each charge's spin was chosen at a k-point that splits degenerate levels, and in PBEsol unless another came close there, so a higher one may be the true one. Only the nearest neighbours are listed, so longer bonds may be left out.", "In such a compound of Ta, HSE06's gap may be too wide as well as too narrow, and the levels' depths err with it.", "The remaining notes are on the crystal's structure and ground state.", "In a wide-gap oxide of Ti, V, Nb, Ta, Mo or W, the gap in r²SCAN is typically 0 to 15% below the measured edge of absorption, by our tests."], "caution": "Some of these results are doubtful; see the notes after them.", "values": {"host_band_gap_eV": 5.03, "stable_charges": [1, 0, -1, -2], "transition_levels": [{"charges": "+1/0", "above_valence_band_eV": 3.74, "below_conduction_band_eV": 1.29}, {"charges": "0/-1", "above_valence_band_eV": 4.06, "below_conduction_band_eV": 0.96}, {"charges": "-1/-2", "above_valence_band_eV": 4.76, "below_conduction_band_eV": 0.27}]}, "structure": {"cell": {"a": 7.67, "b": 5.576, "c": 7.822, "beta": 101.4}, "sites": [["La", "4e", 0.1552, 0.2275, 0.4027], ["Ta", "4e", 0.3329, 0.7344, 0.197], ["O", "4e", 0.1183, 0.5171, 0.1686], ["O", "4e", 0.1649, -0.01, 0.1368], ["O", "4e", 0.332, 0.6662, 0.9479], ["O", "4e", 0.4474, 0.083, 0.7894]], "relaxed_in": "r²SCAN", "starting_structure": "a measured one from the Crystallography Open Database"}, "ground_state": {"method": "r²SCAN", "program": "our DFT code", "energy_above_hull_meV_per_atom": 0, "magnetic_order": "none"}, "notes_on_the_results": {"notes": ["VASP then ran HSE06 on five of the defect's structures and on the perfect cell, with the atoms held. Those are the states that were stable in r²SCAN or might become so, with any other spin that lay lowest in PBEsol but that neither of the two could hold, and the hybrid hasn't tested any other charge. The valence-band top is the perfect cell's highest level, moved by r²SCAN's step from its k-point to the true top, and the gap of 5.0 eV is HSE06's by our DFT code. These values leave out spin–orbit coupling, which narrows the ground state's gap by 0.05 eV.", "As the Fermi level rises through the gap, the defect's charge goes from +1 to 0, then −1, then −2. (+1/0) lies 3.74 eV above the valence-band top and 1.29 eV below the conduction-band bottom. (0/−1) lies 4.06 eV above the valence-band top and 0.96 eV below the conduction-band bottom. (−1/−2) lies 4.76 eV above the valence-band top and 0.27 eV below the conduction-band bottom.", "Counting from the valence-band top, the study from r²SCAN's energies, in the same gap, has (+1/0) at 3.86 eV; (0/−1) at 4.06 eV; (−1/−2) at 4.70 eV.", "At a charge of +1, it has 6 O at 1.87 to 1.98 Å, where Ta had 6 O at 1.92 to 2.04 Å. At a charge of 0, with one unpaired electron and 80% of the atoms' spin on one W, it has 6 O at 1.88 to 2.05 Å, where Ta had 6 O at 1.92 to 2.04 Å. At a charge of −1, with two unpaired electrons and 81% of the atoms' spin on one W, it has 6 O at 1.93 to 2.05 Å, where Ta had 6 O at 1.92 to 2.04 Å. At a charge of −2, with three unpaired electrons and 79% of the atoms' spin on one W, it has 6 O at 2.05 to 2.09 Å, where Ta had 6 O at 1.92 to 2.04 Å.", "Where W has a partly filled d or f shell, its levels are less sure, since its structures and spins come from semilocal functionals, and a hybrid too can misplace such a shell. That near the conduction-band bottom, and at so high a charge, (−1/−2) may not lie in the gap at all, given the error of the correction for the cell's size."]}, "run_times": {"this_property": ["Our DFT code, r²SCAN single point (24 atoms, 32 k-points): 9 s on 4 vCPUs (AMD EPYC 9R45).", "Our DFT code, HSE06 single point with band energies (24 atoms, 18 k-points, bands at 5 k-points): 2.4 min on 16 vCPUs (AMD EPYC).", "Our DFT code, r²SCAN single point with band energies (24 atoms, 54 k-points, bands at 4 k-points): 18 s on 4 vCPUs (Intel Xeon Platinum 8488C).", "Our DFT code, r²SCAN DFPT Γ-point phonons, permittivity and Born charges with their ground state (24 atoms, 32 k-points, further k-points of its own for the field's response): 7.3 min on 4 vCPUs (Intel Xeon Platinum 8488C).", "Our DFT code, r²SCAN DFPT Γ-point phonons with their ground state (24 atoms, 120 k-points): 90 s on 16 vCPUs (AMD EPYC).", "pydefect, finite-size charge corrections, 26 runs: 2 to 3 s each on 4 vCPUs, summing to 54 s.", "Its runs, timed or not, include those on the perfect crystal, and the semilocal search for the defect's structures."]}}